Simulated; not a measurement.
{"material": "Sc₅Si₃ on CdTe(001)", "family": "metallic compounds on III–V and II–VI semiconductors", "design": {"semiconductor": "CdTe", "face": "(001)", "contact": "Sc5Si3"}, "name": "Sc₅Si₃ on CdTe(001)", "semiconductor": "CdTe", "semiconductor_face": "(001)", "contact": "Sc5Si3", "contact_structure": "Mn₅Si₃ type", "contact_space_group": "P6_3/mcm", "spin": "none, so any magnetic order is left out", "terminating_element": null, "segregated_element": null, "method": "Periodic cells of alternating semiconductor and contact, each with two interfaces and its own orientation of the contact, which takes the strain. The learned potential PET-MAD chose each cell's endings and arrangement. Our DFT code then relaxed all but the semiconductor's middle in r²SCAN (PAW, 480 eV). A barrier joins r²SCAN's Fermi level to the bulk's HSE06 band edges through the electrostatic potential in that middle, with spin–orbit coupling in the valence edge. It and the interface energy are means of the cell's two interfaces. The interface energy is against the bulk semiconductor and the strained contact, whose strain energy is the learned potential's, at the chemical potentials given, which are in the middle of any range that is left free, and against the pure element for any added atoms. That with no reservoir has each cell at the potentials that favour it least, of those that the two crystals allow. A relaxation has settled once its forces are under 0.12 eV/Å and the next step promises under 0.03 eV, or once they are under 0.35 eV/Å and two steps have gained under 0.03 eV.", "check_against_measurements": {"summary": "This method failed its comparison with measurements on such contacts. Against 47 published barriers of cleanly laid contacts on III–V crystals, nearly all pure metals and two on an antimony-covered face, it was 0.30 eV off (root mean square), and 0.19 eV too low on average. The difference between two contacts on one crystal was 0.22 eV off, which is worse than the 0.17 eV of predicting none, though the difference between two semiconductors under one metal did beat that. These compounds, the ordered alloys and interface energies are unchecked. So these values are this method's, and aren't known to be a real contact's.", "properties": {}}, "notes": ["every interface is clean and at 0 K; the search lets the outer 3 to 4 Å of each crystal mix, which for a reactive metal can take up most or all of the contact, as that may be only 11 Å thick", "the search is short and can miss the lowest arrangement, and the barriers have no image lowering or band bending", "the k-mesh is shifted to leave out the zone's centre, so states at a band's very edge aren't sampled; a negative barrier means that the Fermi level lies in the band, and its size is rough", "VASP supplied the band edges' small steps from the k-mesh to the true extrema, and the spin–orbit shift", "the comparison with measurements above has no II–VI crystal; in a separate one, electron barriers on ZnS, ZnTe and CdTe were nearly 0.4 eV too low"], "caution": "Some of these results are doubtful; see the notes after them.", "electron_barrier_eV": 0.49, "hole_barrier_eV": 0.75, "hse06_band_gap_eV": 1.24, "interface_energy_J_per_m2": -0.24, "interface_energy_with_no_reservoir_J_per_m2": 0.5, "values_are": "means over the cells", "cells_without_a_result": 0, "barrier_standard_error_eV": 0.14, "barrier_standard_error_is": "from the 0.14 eV by which such a contact's cells usually scatter", "chemical_potentials_against_the_elements_eV": {"Cd": -0.57, "Te": -0.57, "Sc": -0.67, "Si": -1.11}, "cells": [{"contact_face": "(11-21)", "contact_strains_percent": [-4.0, -6.8], "area_angstrom2": 86.1, "formula": "Cd27Sc46Si24Te34", "electron_barrier_eV": 0.49, "hole_barrier_eV": 0.75, "interface_energy_J_per_m2": -0.24, "rough_electron_barriers_at_the_semiconductors_upper_and_lower_faces_from_the_field_in_its_middle_eV": [0.43, 0.56], "k_mesh": [4, 4, 1], "largest_force_eV_per_angstrom": 0.078, "relaxation_settled": true, "thickest_mixed_layer_angstrom": 0.1, "contact_atoms": 70, "contact_atoms_over_3.6_angstrom_from_the_semiconductors": 50, "structure_from_the_learned_potential": {"lattice_angstrom": [[9.278, 0.0, 0.0], [0.0, 9.278, 0.0], [2.306, -0.088, 40.312]], "species": ["Sc", "Si", "Si", "Si", "Sc", "Sc", "Si", "Si", "Si", "Sc", "Sc", "Sc", "Sc", "Sc", "Sc", "Sc", "Te", "Te", "Te", "Te", "Te", "Cd", "Cd", "Cd", "Te", "Te", "Te", "Te", "Cd", "Cd", "Cd", "Cd", "Te", "Te", "Te", "Te", "Cd", "Cd", "Cd", "Cd", "Te", "Te", "Te", "Te", "Cd", "Cd", "Cd", "Cd", "Te", "Te", "Te", "Te", "Cd", "Cd", "Cd", "Cd", "Te", "Te", "Te", "Te", "Cd", "Cd", "Cd", "Cd", "Te", "Te", "Te", "Te", "Cd", "Cd", "Cd", "Cd", "Te", "Te", "Te", "Te", "Sc", "Te", "Sc", "Sc", "Sc", "Sc", "Sc", "Sc", "Si", "Si", "Si", "Sc", "Sc", "Si", "Si", "Si", "Sc", "Sc", "Sc", "Sc", "Sc", "Sc", "Sc", "Sc", "Si", "Si", "Si", "Sc", "Sc", "Si", "Si", "Si", "Sc", "Sc", "Sc", "Sc", "Sc", "Sc", "Sc", "Sc", "Si", "Si", "Si", "Sc", "Sc", "Si", "Si", "Si", "Sc", "Sc", "Sc", "Sc", "Sc", "Sc", "Sc"], "cartesian_positions_angstrom": [[9.228, 7.213, -15.69], [1.846, 5.341, -15.332], [7.237, 5.235, -15.171], [7.292, 9.053, -15.196], [7.359, 2.5, -15.001], [4.538, 5.343, -14.995], [4.669, 2.663, -14.906], [4.737, 8.183, -14.775], [0.85, 2.574, -14.766], [2.738, 0.73, -14.677], [9.164, 4.609, -13.37], [2.614, 7.23, -13.308], [6.675, 7.042, -13.188], [2.817, 3.446, -13.062], [9.0, 0.524, -13.032], [5.451, 0.908, -12.978], [0.083, 7.076, -12.177], [7.408, 2.809, -12.051], [4.458, 5.502, -11.948], [2.616, 0.675, -11.802], [6.558, 8.738, -10.906], [0.927, 3.655, -10.636], [8.823, 9.096, -9.096], [4.592, 4.814, -8.733], [4.637, 2.174, -8.373], [0.043, 2.363, -8.182], [-0.019, 6.555, -8.213], [4.579, 7.395, -8.111], [6.849, 2.34, -6.572], [6.953, 6.949, -6.569], [2.438, 2.304, -6.56], [2.233, 6.97, -6.546], [6.959, 4.639, -4.92], [6.959, 9.278, -4.92], [2.32, 4.639, -4.92], [2.32, 9.278, -4.92], [0.0, 0.0, -3.28], [0.0, 4.639, -3.28], [4.639, 0.0, -3.28], [4.639, 4.639, -3.28], [0.0, 2.32, -1.64], [0.0, 6.959, -1.64], [4.639, 2.32, -1.64], [4.639, 6.959, -1.64], [2.32, 6.959, 0.0], [2.32, 2.32, 0.0], [6.959, 6.959, 0.0], [6.959, 2.32, 0.0], [2.32, 9.278, 1.64], [2.32, 4.639, 1.64], [6.959, 9.278, 1.64], [6.959, 4.639, 1.64], [4.639, 4.639, 3.28], [4.639, 0.0, 3.28], [9.278, 4.639, 3.28], [9.278, 0.0, 3.28], [4.639, 6.959, 4.92], [4.639, 2.32, 4.92], [9.278, 6.959, 4.92], [9.278, 2.32, 4.92], [6.963, 2.204, 6.517], [7.006, 6.965, 6.544], [2.344, 2.179, 6.589], [2.274, 7.261, 6.558], [2.218, 4.726, 7.931], [7.0, 4.558, 8.107], [2.082, 0.076, 8.432], [6.969, 9.226, 8.278], [4.513, 8.323, 9.434], [4.611, 5.556, 9.294], [0.064, 4.315, 9.654], [8.23, 8.824, 10.82], [3.85, 3.448, 11.192], [1.888, 7.085, 11.759], [0.312, 2.478, 11.998], [7.184, 5.302, 12.137], [4.649, 6.442, 12.215], [5.13, 0.102, 12.687], [2.542, 1.069, 13.158], [2.17, 4.475, 13.21], [8.83, 7.256, 13.364], [5.423, 3.173, 13.447], [7.744, 0.847, 13.554], [2.526, 7.342, 14.658], [4.263, 5.328, 14.784], [0.618, 9.209, 14.888], [0.436, 5.347, 15.087], [6.982, 5.578, 15.112], [0.635, 2.667, 15.121], [3.356, 2.688, 15.346], [7.222, 2.796, 15.342], [7.153, 8.216, 15.653], [5.224, 0.769, 15.897], [4.55, 7.059, 16.931], [2.276, 0.164, 16.918], [8.428, 0.967, 16.934], [5.366, 3.954, 16.881], [2.275, 4.822, 16.922], [0.038, 7.13, 16.958], [8.466, 4.049, 17.698], [1.132, 2.373, 18.084], [6.77, 5.952, 18.075], [6.402, 1.974, 18.413], [3.766, 2.433, 18.544], [6.869, 8.59, 18.51], [4.21, 9.044, 18.701], [0.217, 8.745, 19.086], [3.908, 5.06, 19.049], [2.19, 7.027, 19.382], [1.356, 4.0, 20.216], [8.428, 6.195, 20.203], [5.316, 7.043, 20.235], [2.203, 0.874, 20.227], [8.356, 1.721, 20.232], [6.149, 3.916, 20.239], [5.319, 0.883, 21.097], [7.308, 8.448, 21.382], [3.595, 2.857, 21.397], [3.308, 8.142, 21.766], [0.652, 8.599, 21.93], [3.752, 5.483, 21.922], [1.109, 5.956, 22.018], [6.389, 5.562, 22.372], [0.721, 1.963, 22.366], [8.311, 3.884, 22.726], [7.526, 0.802, 23.491], [5.214, 3.084, 23.507], [2.108, 3.978, 23.554], [8.404, 6.958, 23.526], [5.269, 7.747, 23.559], [2.892, 0.809, 23.54]]}, "structure_relaxed_in_r2scan": {"lattice_angstrom": [[9.278, 0.0, 0.0], [0.0, 9.278, 0.0], [2.287, -0.113, 40.32]], "species": ["Sc", "Si", "Si", "Si", "Sc", "Sc", "Si", "Si", "Si", "Sc", "Sc", "Sc", "Sc", "Sc", "Sc", "Sc", "Te", "Te", "Te", "Te", "Te", "Cd", "Cd", "Cd", "Te", "Te", "Te", "Te", "Cd", "Cd", "Cd", "Cd", "Te", "Te", "Te", "Te", "Cd", "Cd", "Cd", "Cd", "Te", "Te", "Te", "Te", "Cd", "Cd", "Cd", "Cd", "Te", "Te", "Te", "Te", "Cd", "Cd", "Cd", "Cd", "Te", "Te", "Te", "Te", "Cd", "Cd", "Cd", "Cd", "Te", "Te", "Te", "Te", "Cd", "Cd", "Cd", "Cd", "Te", "Te", "Te", "Te", "Sc", "Te", "Sc", "Sc", "Sc", "Sc", "Sc", "Sc", "Si", "Si", "Si", "Sc", "Sc", "Si", "Si", "Si", "Sc", "Sc", "Sc", "Sc", "Sc", "Sc", "Sc", "Sc", "Si", "Si", "Si", "Sc", "Sc", "Si", "Si", "Si", "Sc", "Sc", "Sc", "Sc", "Sc", "Sc", "Sc", "Sc", "Si", "Si", "Si", "Sc", "Sc", "Si", "Si", "Si", "Sc", "Sc", "Sc", "Sc", "Sc", "Sc", "Sc"], "cartesian_positions_angstrom": [[9.232, 7.22, -15.69], [1.845, 5.33, -15.327], [7.208, 5.206, -15.15], [7.283, 9.052, -15.221], [7.396, 2.489, -15.042], [4.519, 5.375, -15.03], [4.708, 2.699, -14.927], [4.732, 8.192, -14.801], [0.88, 2.606, -14.803], [2.77, 0.768, -14.686], [9.154, 4.621, -13.416], [2.61, 7.235, -13.355], [6.667, 7.065, -13.233], [2.838, 3.466, -13.094], [9.06, 0.5, -13.146], [5.472, 0.895, -13.015], [0.086, 7.069, -12.184], [7.476, 2.751, -12.084], [4.471, 5.52, -11.988], [2.656, 0.71, -11.816], [6.573, 8.725, -10.918], [0.956, 3.633, -10.662], [8.795, 9.104, -9.059], [4.574, 4.791, -8.839], [4.621, 2.149, -8.361], [0.019, 2.386, -8.192], [-0.024, 6.555, -8.204], [4.568, 7.369, -8.138], [6.823, 2.34, -6.567], [6.928, 6.946, -6.577], [2.411, 2.307, -6.563], [2.241, 6.965, -6.55], [6.959, 4.639, -4.92], [6.959, 9.278, -4.92], [2.32, 4.639, -4.92], [2.32, 9.278, -4.92], [0.0, 0.0, -3.28], [0.0, 4.639, -3.28], [4.639, 0.0, -3.28], [4.639, 4.639, -3.28], [0.0, 2.32, -1.64], [0.0, 6.959, -1.64], [4.639, 2.32, -1.64], [4.639, 6.959, -1.64], [2.32, 6.959, 0.0], [2.32, 2.32, 0.0], [6.959, 6.959, 0.0], [6.959, 2.32, 0.0], [2.32, 9.278, 1.64], [2.32, 4.639, 1.64], [6.959, 9.278, 1.64], [6.959, 4.639, 1.64], [4.639, 4.639, 3.28], [4.639, 0.0, 3.28], [9.278, 4.639, 3.28], [9.278, 0.0, 3.28], [4.639, 6.959, 4.92], [4.639, 2.32, 4.92], [9.278, 6.959, 4.92], [9.278, 2.32, 4.92], [6.959, 2.252, 6.518], [7.004, 6.972, 6.551], [2.341, 2.231, 6.596], [2.271, 7.274, 6.556], [2.26, 4.767, 7.965], [7.03, 4.579, 8.149], [2.091, 0.104, 8.415], [7.014, 9.263, 8.254], [4.549, 8.465, 9.459], [4.676, 5.701, 9.362], [0.105, 4.271, 9.685], [8.325, 8.798, 10.778], [3.894, 3.647, 11.184], [2.002, 7.198, 11.86], [0.473, 2.372, 12.037], [7.2, 5.246, 12.173], [4.735, 6.54, 12.373], [5.202, 0.282, 12.479], [2.568, 0.807, 13.402], [2.203, 4.475, 13.238], [8.859, 7.192, 13.334], [5.382, 3.197, 13.474], [7.756, 0.844, 13.524], [2.39, 7.22, 14.773], [4.26, 5.346, 14.825], [0.498, 9.126, 14.981], [0.387, 5.277, 15.108], [6.96, 5.594, 15.13], [0.64, 2.605, 15.146], [3.35, 2.634, 15.37], [7.249, 2.81, 15.286], [7.232, 8.245, 15.571], [5.225, 0.71, 15.823], [4.527, 7.058, 16.918], [2.259, 0.172, 16.894], [8.34, 1.006, 16.972], [5.38, 3.859, 16.855], [2.256, 4.792, 16.929], [0.02, 7.091, 16.994], [8.445, 4.03, 17.696], [1.088, 2.329, 18.109], [6.695, 5.896, 18.093], [6.306, 1.88, 18.469], [3.685, 2.492, 18.575], [6.899, 8.501, 18.475], [4.258, 9.104, 18.618], [0.204, 8.751, 19.085], [3.943, 5.084, 19.006], [2.182, 7.02, 19.358], [1.33, 3.999, 20.205], [8.413, 6.184, 20.197], [5.237, 7.102, 20.239], [2.238, 0.783, 20.215], [8.332, 1.704, 20.251], [6.143, 3.899, 20.242], [5.288, 0.862, 21.106], [7.272, 8.416, 21.387], [3.524, 2.802, 21.428], [3.216, 8.049, 21.845], [0.573, 8.665, 21.954], [3.8, 5.39, 21.878], [1.169, 6.022, 21.981], [6.405, 5.585, 22.344], [0.761, 1.998, 22.337], [8.31, 3.882, 22.731], [7.493, 0.789, 23.487], [5.208, 3.056, 23.491], [2.072, 4.03, 23.562], [8.437, 6.919, 23.526], [5.245, 7.721, 23.567], [2.88, 0.793, 23.546]]}}], "notes_on_the_results": {"notes": ["in cell 1 the two interfaces together are rich in the semiconductor's anions, as the search could choose among a face's endings and add atoms; a real contact with fewer to draw on could have another barrier", "a negative interface energy may mean that the two crystals gain by reacting, or may come from where a free chemical potential was put in its range. The barrier is that of the arrangements found, and another search could give a different one", "the search could add or remove atoms at the chemical potentials given, as if from a reservoir, and the interface energy includes what that gained; had the two crystals been their only source, with pure elements left over, the same cells would give 0.50 J/m², or less if those elements reacted in turn", "the calculated gap is 0.2 to 0.4 eV narrower than the measured one"]}, "run_times": ["structure search with the learned potential PET-MAD (131 atoms): 862 s on 16 vCPUs (AMD EPYC).", "r²SCAN relaxation in our DFT code (131 atoms): 228 s on 16 vCPUs (AMD EPYC).", "r²SCAN single point in our DFT code (131 atoms): 355 s on 60 vCPUs (Intel Xeon)."]}